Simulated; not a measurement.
{"material": "amorphous SiO₂/largely crystalline HfO₂ with an oxide layer of 50% Ce and 50% Nb", "family": "dipole layers between amorphous silica and largely crystalline hafnia", "design": {"dopant": "Nb", "codopant": "Ce", "share": 50}, "added_cations_1e14_per_cm2": {"Ce": 3.63, "Nb": 3.63}, "method": "Learned potentials made this structure. NEP89 quenched the two films, and PET-MAD relaxed them, and then, with every mass set to 25 u, melted the middle of the stack at 5000 K, held it at 3200 K for 4.5 ps, cooled it to 1400 K in 9 ps and then to 100 K, and relaxed it. r²SCAN at 500 eV (PAW, Γ point, dipole correction) then relaxed it for up to 12 steps, towards 0.12 eV/Å. Atoms tagged 0 stayed where the potentials put them, and those tagged 2 moved as one body. The undoped stacks' and crystalline oxides' values were calculated beforehand in the DFT code, with the same PAW files. A threshold shift is the vacuum step of a blank, which is the same stack with a layer of HfO₂, less this stack's.", "check_against_measurements": "This method missed its check: for six elements, differences between mean shifts were 0.32 V off, where 0.25 was allowed and predicting no change gives 0.44. That supports a large change's direction, and not its size. The other quantities are unchecked. No measured shift was compared for Ce. No measured shift was compared for Nb.", "limits": "There is no silicon channel, gate metal or fixed charge, and the layer was put at the interface by hand. The potentials have no explicit long-range electrostatics. PET-MAD's energies favour large dipoles more than r²SCAN's do, so it probably exaggerates differences between layers. The slab's free faces can set its gap. The melt's height is fixed by an assumed volume for each oxide, which the added thickness mostly repeats.", "note": "This is one small glass. Its step scatters from glass to glass by 0.6 to 1.2 V, depending on the layer, so only the mean of many is a prediction. A state's shares are as the DFT code divides it among the atoms, and another division would give other shares.", "zero_of_the_shifts": "The blank only adds HfO₂ to HfO₂, which should shift nothing, yet its vacuum step lies 0.26 ± 0.05 V from that of the stack with no layer, for an unknown cause. So the zero of these shifts is unsure by about that much, and those from the blank were mostly more negative than the measured ones.", "threshold_shift_of_all_cells_V": {"mean": -0.477, "standard_error": 0.052, "cells": 123, "mean_from_the_stack_with_no_layer": -0.204}, "r2SCAN": {"vacuum_step_hafnia_less_silica_eV": -1.425, "slab_gap_eV": 1.254, "highest_filled_state_shares": {"Si": 0.01, "O": 0.91, "Hf": 0.04, "Ce": 0.04, "Nb": 0.0}, "lowest_empty_state_shares": {"Si": 0.0, "O": 0.03, "Hf": 0.0, "Ce": 0.96, "Nb": 0.0}, "threshold_shift_V": -0.597, "largest_force_left_eV_per_angstrom": 0.088, "dopants": {"Ce": {"effective_coordination_number": 5.05, "oxygen_bond_angstrom": 2.219, "share_of_its_oxygens_on_Si": 0.33, "share_of_its_oxygens_on_Hf": 0.44}, "Nb": {"effective_coordination_number": 4.61, "oxygen_bond_angstrom": 1.916, "share_of_its_oxygens_on_Si": 0.15, "share_of_its_oxygens_on_Hf": 0.7}}, "Si_O_Si_bridges": 43, "oxygens_on_one_Si": 10, "O_O_bonds": 0}, "structure_from_the_learned_potentials": {"cell_angstrom": [10.5, 10.5, 30.0], "elements": "Si O Si O Si O Si Si O O O Si O Si O O O Si O O O O Si O Si O O O O Si O O O O O O Si Si Si Si Si O O O O O Si O O O O O O O O O Si O O O Si Si O O O Si O Si O O Si Si O O Hf Hf O O Hf O Hf O O O O Hf Hf O Hf O Hf O O Hf O O O O O Hf O Hf O O O O Hf O O O O Hf O O Hf O O Hf Hf O O Hf O Hf Hf O Hf O O O Hf O O O Hf O O O O O O Hf Hf O Ce Ce Ce O O O Nb O Ce O O Nb O O Nb O O O O O O Nb O O O O", "tags": "01010000111111011111110110011001001011101000011110000010000101001101001012122112212112211222111221112121111122121111221112221212122122122212122211111111111111111111111111", "positions_angstrom": [[3.743, 9.258, 7.451], [4.705, 4.182, 11.021], [0.996, 9.025, 6.609], [4.436, 1.57, 11.067], [5.669, 6.847, 7.617], [3.729, 0.395, 7.664], [1.188, 6.043, 6.29], [9.689, 3.949, 6.059], [7.85, 9.454, 12.802], [2.55, 7.766, 12.371], [7.604, 5.201, 10.895], [8.699, 1.294, 9.524], [1.176, 7.316, 10.175], [1.455, 3.938, 10.899], [6.398, 7.084, 9.042], [1.332, 10.035, 18.884], [6.282, 10.068, 10.822], [0.057, 3.126, 13.29], [0.201, 4.482, 10.06], [8.822, 10.471, 10.466], [6.972, 4.507, 20.137], [1.109, 2.883, 12.057], [3.985, 4.706, 6.411], [6.981, 3.167, 12.472], [5.203, 0.342, 11.741], [5.349, 4.508, 5.486], [6.988, 3.467, 7.319], [8.63, 2.658, 10.44], [1.796, 10.157, 13.404], [10.188, 5.199, 8.724], [9.614, 4.097, 7.686], [0.04, 7.017, 12.585], [8.946, 6.193, 9.009], [3.477, 3.138, 6.65], [1.982, 5.314, 11.695], [4.702, 2.614, 8.731], [6.285, 2.38, 13.703], [10.238, 7.383, 14.161], [4.152, 2.928, 10.206], [4.295, 1.884, 7.347], [8.156, 3.789, 11.546], [2.595, 9.152, 6.302], [4.532, 5.652, 7.662], [8.241, 4.316, 5.353], [0.747, 9.041, 8.22], [2.55, 3.228, 9.974], [1.384, 6.854, 11.713], [8.002, 7.92, 10.765], [9.063, 6.481, 14.751], [8.18, 1.117, 6.315], [0.695, 7.567, 5.943], [9.844, 1.242, 8.324], [0.072, 10.287, 6.121], [0.232, 5.026, 5.472], [1.834, 9.724, 10.75], [2.716, 5.594, 5.886], [6.854, 4.629, 6.168], [5.634, 1.477, 6.535], [7.288, 1.22, 8.726], [9.377, 4.02, 12.604], [9.772, 1.103, 6.673], [7.762, 9.46, 11.207], [5.046, 8.304, 7.114], [3.22, 8.6, 8.844], [4.894, 3.069, 14.035], [7.688, 6.562, 9.95], [6.85, 6.189, 6.678], [1.717, 8.699, 9.484], [0.929, 5.877, 7.901], [10.278, 2.436, 5.875], [2.546, 9.418, 12.209], [7.044, 1.832, 7.23], [9.939, 8.943, 14.473], [3.026, 3.082, 22.634], [5.497, 1.262, 19.271], [1.777, 6.574, 24.22], [5.88, 4.829, 24.644], [0.9, 3.947, 14.42], [2.765, 10.083, 20.522], [0.63, 4.825, 24.647], [1.778, 3.076, 24.22], [4.192, 1.275, 20.958], [8.275, 3.076, 22.635], [7.323, 2.092, 18.378], [6.481, 9.816, 19.529], [9.689, 8.324, 23.116], [7.027, 3.077, 24.221], [9.366, 10.248, 19.053], [2.877, 3.074, 20.438], [0.633, 8.325, 24.641], [4.44, 8.328, 23.116], [5.554, 10.078, 22.831], [4.138, 4.86, 20.991], [5.278, 5.031, 19.2], [6.94, 1.479, 20.772], [0.632, 1.327, 24.643], [8.274, 6.58, 22.634], [1.653, 1.327, 20.742], [3.256, 5.428, 15.057], [5.205, 8.288, 19.028], [3.073, 4.83, 24.593], [8.111, 6.33, 20.515], [0.303, 6.573, 22.831], [4.517, 3.098, 19.122], [4.129, 8.415, 20.909], [1.547, 8.435, 20.796], [8.104, 10.26, 20.563], [9.16, 8.278, 20.743], [0.305, 3.077, 22.83], [3.024, 10.076, 22.633], [4.112, 8.418, 17.176], [9.69, 4.825, 23.117], [1.006, 6.773, 19.133], [9.361, 4.788, 21.077], [0.288, 1.399, 19.224], [2.119, 4.988, 17.395], [8.324, 1.33, 24.592], [1.776, 10.075, 24.218], [6.837, 9.492, 14.489], [1.676, 4.769, 20.475], [5.404, 0.988, 17.144], [9.69, 1.327, 23.117], [5.882, 1.327, 24.646], [7.026, 6.577, 24.219], [8.264, 3.055, 20.477], [3.074, 8.327, 24.591], [2.603, 6.611, 20.532], [3.074, 1.328, 24.586], [10.109, 8.279, 17.43], [8.321, 4.828, 24.589], [4.44, 4.828, 23.117], [9.676, 3.154, 19.058], [8.325, 8.327, 24.593], [8.274, 10.078, 22.635], [0.486, 4.758, 18.69], [5.553, 3.077, 22.832], [3.024, 6.577, 22.634], [5.882, 8.33, 24.643], [5.773, 5.193, 17.222], [0.301, 10.076, 22.831], [3.911, 6.567, 18.989], [4.442, 1.327, 23.115], [7.028, 10.077, 24.222], [5.553, 6.579, 22.829], [0.509, 0.162, 15.037], [8.401, 6.883, 16.776], [4.993, 6.657, 15.939], [6.812, 7.692, 15.116], [6.625, 7.696, 17.648], [7.246, 2.218, 15.024], [1.357, 5.262, 15.74], [1.096, 7.007, 15.027], [4.14, 4.838, 13.055], [4.894, 9.75, 15.021], [7.734, 10.193, 16.122], [7.878, 1.46, 16.688], [5.376, 6.148, 13.751], [2.387, 0.387, 16.219], [4.071, 10.257, 16.618], [5.998, 0.84, 13.126], [9.697, 1.468, 16.842], [9.513, 1.347, 20.972], [1.633, 2.86, 18.77], [6.26, 6.863, 20.063], [10.215, 5.107, 16.765], [0.119, 8.54, 19.164], [9.024, 6.145, 18.794], [4.118, 9.759, 12.192], [10.106, 1.716, 13.897], [4.028, 10.246, 18.87]]}, "structure_after_r2SCAN": {"cell_angstrom": [10.5, 10.5, 30.0], "elements": "Si O Si O Si O Si Si O O O Si O Si O O O Si O O O O Si O Si O O O O Si O O O O O O Si Si Si Si Si O O O O O Si O O O O O O O O O Si O O O Si Si O O O Si O Si O O Si Si O O Hf Hf O O Hf O Hf O O O O Hf Hf O Hf O Hf O O Hf O O O O O Hf O Hf O O O O Hf O O O O Hf O O Hf O O Hf Hf O O Hf O Hf Hf O Hf O O O Hf O O O Hf O O O O O O Hf Hf O Ce Ce Ce O O O Nb O Ce O O Nb O O Nb O O O O O O Nb O O O O", "tags": "01010000111111011111110110011001001011101000011110000010000101001101001012122112212112211222111221112121111122121111221112221212122122122212122211111111111111111111111111", "positions_angstrom": [[3.743, 9.258, 7.451], [4.733, 4.288, 10.952], [0.996, 9.025, 6.609], [4.45, 1.684, 11.124], [5.669, 6.847, 7.617], [3.729, 0.395, 7.664], [1.188, 6.043, 6.29], [9.689, 3.949, 6.059], [7.8, 9.492, 12.786], [2.538, 7.793, 12.339], [7.606, 5.248, 10.909], [8.699, 1.327, 9.515], [1.183, 7.312, 10.157], [1.452, 3.948, 10.904], [6.398, 7.084, 9.042], [1.143, 10.069, 18.684], [6.24, 10.15, 10.86], [0.021, 3.124, 13.258], [0.209, 4.498, 10.061], [8.803, 10.529, 10.49], [6.784, 4.548, 20.054], [1.075, 2.871, 12.028], [3.985, 4.706, 6.411], [7.0, 3.117, 12.377], [5.17, 0.427, 11.792], [5.349, 4.508, 5.486], [6.988, 3.467, 7.319], [8.655, 2.72, 10.375], [1.668, 10.125, 13.361], [10.188, 5.199, 8.724], [9.614, 4.097, 7.686], [0.025, 7.017, 12.549], [8.946, 6.193, 9.009], [3.477, 3.138, 6.65], [1.97, 5.321, 11.711], [4.702, 2.614, 8.731], [6.279, 2.474, 13.67], [10.181, 7.332, 14.126], [4.179, 2.999, 10.199], [4.295, 1.884, 7.347], [8.165, 3.816, 11.502], [2.595, 9.152, 6.302], [4.532, 5.652, 7.662], [8.241, 4.316, 5.353], [0.747, 9.041, 8.22], [2.57, 3.269, 9.991], [1.374, 6.865, 11.698], [7.983, 7.984, 10.724], [9.047, 6.352, 14.663], [8.18, 1.117, 6.315], [0.695, 7.567, 5.943], [9.844, 1.242, 8.324], [0.072, 10.287, 6.121], [0.232, 5.026, 5.472], [1.811, 9.745, 10.72], [2.716, 5.594, 5.886], [6.854, 4.629, 6.168], [5.634, 1.477, 6.535], [7.288, 1.22, 8.726], [9.365, 4.049, 12.579], [9.772, 1.103, 6.673], [7.726, 9.517, 11.192], [5.046, 8.304, 7.114], [3.22, 8.6, 8.844], [4.941, 3.279, 13.956], [7.694, 6.596, 9.946], [6.85, 6.189, 6.678], [1.717, 8.699, 9.476], [0.929, 5.877, 7.901], [10.278, 2.436, 5.875], [2.5, 9.444, 12.185], [7.044, 1.832, 7.23], [9.81, 8.878, 14.425], [2.843, 3.114, 22.476], [5.339, 1.3, 19.109], [1.594, 6.605, 24.062], [5.697, 4.86, 24.486], [0.869, 3.906, 14.397], [2.569, 10.128, 20.369], [0.448, 4.856, 24.489], [1.595, 3.108, 24.062], [4.023, 1.313, 20.79], [8.092, 3.107, 22.476], [7.181, 2.142, 18.226], [6.274, 9.852, 19.434], [9.506, 8.356, 22.958], [6.844, 3.108, 24.063], [9.168, 10.292, 18.886], [2.735, 3.112, 20.278], [0.45, 8.356, 24.483], [4.257, 8.36, 22.958], [5.372, 10.109, 22.673], [3.986, 4.892, 20.827], [5.149, 5.072, 19.012], [6.767, 1.52, 20.606], [0.45, 1.358, 24.485], [8.091, 6.611, 22.476], [1.483, 1.351, 20.588], [3.218, 5.472, 15.003], [4.983, 8.349, 18.883], [2.891, 4.861, 24.434], [7.936, 6.349, 20.379], [0.12, 6.604, 22.673], [4.372, 3.141, 18.941], [3.933, 8.438, 20.765], [1.36, 8.486, 20.628], [7.92, 10.295, 20.408], [8.984, 8.294, 20.551], [0.122, 3.108, 22.672], [2.841, 10.107, 22.475], [3.655, 8.444, 17.096], [9.507, 4.856, 22.959], [0.808, 6.802, 19.008], [9.21, 4.82, 20.919], [0.113, 1.437, 19.064], [2.039, 5.03, 17.358], [8.142, 1.361, 24.434], [1.593, 10.106, 24.06], [6.786, 9.425, 14.457], [1.523, 4.801, 20.347], [5.264, 0.967, 16.985], [9.507, 1.358, 22.958], [5.699, 1.358, 24.488], [6.843, 6.609, 24.061], [8.091, 3.093, 20.338], [2.892, 8.358, 24.433], [2.438, 6.644, 20.375], [2.891, 1.36, 24.428], [9.809, 8.204, 17.324], [8.138, 4.859, 24.431], [4.257, 4.859, 22.959], [9.502, 3.185, 18.919], [8.142, 8.359, 24.434], [8.091, 10.11, 22.477], [0.318, 4.773, 18.588], [5.371, 3.108, 22.674], [2.842, 6.608, 22.476], [5.7, 8.361, 24.485], [5.872, 5.394, 17.113], [0.118, 10.107, 22.672], [3.762, 6.58, 18.834], [4.259, 1.358, 22.957], [6.845, 10.108, 24.063], [5.37, 6.61, 22.671], [0.36, 0.13, 14.968], [8.21, 6.656, 16.643], [4.824, 6.915, 15.855], [6.9, 7.612, 15.021], [6.219, 7.948, 17.361], [7.254, 2.428, 14.993], [1.354, 5.259, 15.684], [1.04, 7.027, 15.009], [4.175, 5.043, 12.959], [4.828, 9.488, 15.015], [7.714, 10.325, 15.95], [7.868, 1.557, 16.585], [5.114, 6.606, 13.609], [2.299, 0.472, 16.022], [3.909, 10.25, 16.512], [5.923, 0.9, 13.217], [9.698, 1.52, 16.774], [9.334, 1.378, 20.815], [1.471, 2.889, 18.635], [6.14, 6.926, 19.807], [10.144, 5.076, 16.656], [-0.068, 8.577, 18.999], [8.814, 6.048, 18.643], [4.052, 9.861, 12.214], [10.01, 1.714, 13.829], [3.845, 10.304, 18.703]]}, "run_times": ["melt and quench of 2 cells with the learned potential PET-MAD, 64 runs (170 atoms): 2,594 to 6,460 s each on 4 vCPUs (AMD EPYC, Intel Xeon).", "r²SCAN relaxation, 128 runs (170 atoms): 470 to 13,228 s each on 16 vCPUs (AMD EPYC, Intel Xeon).", "HSE06 single point, 4 runs (170 atoms): 803 to 1,091 s each on 16 vCPUs (AMD EPYC)."]}